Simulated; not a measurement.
{"formula": "BiTaF8", "space_group": "P2_1/m", "property": "refractive index and optical absorption", "method": {"name": "r²SCAN with spin–orbit coupling, by independent particles, with the shift that would give HSE06's gap without the coupling, and without excitons, local fields or phonons", "program": "dft", "known_error": "In our tests it missed 15 measured gaps of compounds of Tl, Pb or Bi by 0.4 eV on average, mostly too low, and eight refractive indices were 4% too high."}, "notes": ["Each transition is smeared by 0.1 eV, which limits how well an onset is placed.", "Local fields would lower the index and the absorption most for light polarised perpendicular to its layers. In our tests on four layered semiconductors, that index less the one within the layers was 0.2 to 0.6 too high, so a large birefringence may be half the real one, and a small one many times too small or of the wrong sign.", "The onsets share the error of HSE06's gap. We have no test on such crystals, and in our tests on other compounds of early transition metals HSE06 was usually wider than the measured gap, mostly an edge of absorption, by 0.4 to 1.0 eV.", "The remaining notes are on the crystal's structure and ground state.", "Without spin–orbit coupling, the gap in r²SCAN+rVV10 of a compound of Pb, Bi or Po can be far wider than the real one, as it is in PbTe and Bi₂Te₃.", "With spin–orbit coupling a gap in r²SCAN+rVV10 is usually too narrow, so it needn't be nearer the real one than the gap without."], "values": {"refractive_index_at_long_wavelengths": 1.64, "electronic_permittivity": 2.7, "refractive_index_at_589_nm": 1.66, "refractive_index_at_589_nm_by_polarisation": {"at 11° from c": 1.64, "at 25° from a": 1.66, "along b": 1.69}, "birefringence_at_long_wavelengths": 0.046, "birefringence_at_589_nm": 0.05, "abbe_number": 45, "onset_of_direct_absorption_at_1_per_μm_eV": 5.89, "onset_above_band_gap_eV": 0.05, "onset_of_direct_absorption_at_10_per_μm_eV": 6.1, "direct_absorption_at_589_nm_per_μm": 0, "efficiency_of_an_ideal_solar_cell_0.5_μm_thick_by_direct_absorption_percent": 0.0}, "structure": {"cell": {"a": 6.305, "b": 6.737, "c": 7.089, "beta": 104.58}, "sites": [["Bi", "2e", 0.0712, 0.25, 0.4247], ["Ta", "2e", 0.6896, 0.25, 0.8152], ["F", "2e", 0.4525, 0.25, 0.9244], ["F", "2e", 0.5016, 0.25, 0.5605], ["F", "2e", 0.8842, 0.25, 0.0727], ["F", "2e", 0.9575, 0.25, 0.7157], ["F", "4f", 0.196, 0.5338, 0.6097], ["F", "4f", 0.2777, 0.029, 0.2019]], "relaxed_in": "r²SCAN+rVV10", "starting_structure": "a guess, made by putting other elements into another crystal's structure, and relaxing or resizing it with learned potentials"}, "ground_state": {"method": "r²SCAN+rVV10", "program": "dft", "energy_above_hull_meV_per_atom": 10, "magnetic_order": "none"}, "notes_on_the_results": {"notes": ["Every transition is moved up by 1.06 eV, which without the coupling would make the least direct gap 6.29 eV, as in HSE06. The coupling narrows r²SCAN's least direct gap by 0.40 eV, to 4.83 eV, which the shift makes 5.89 eV. It narrows r²SCAN's band gap by 0.38 eV, and the same change turns the 6.21 eV in HSE06 into 5.84 eV.", "Up to 13 eV, the mean ε₂, smoothed, has peaks of 1.7 at 6.8 eV and 5.6 at 8.7 eV.", "Without the coupling, by the same functional and shift, absorption would reach 1 per μm at 6.29 eV, which is 0.08 eV above its band gap of 6.21 eV; the index at 589 nm would be 1.65; the Abbe number would be 51.0; a film's efficiency would be 0.0%.", "HSE06's own gap with the coupling is 5.73 eV, where this spectrum takes 5.84."]}, "run_times": {"this_property": ["r²SCAN single point (20 atoms, 36 k-points): 11 s on 4 vCPUs (AMD EPYC).", "r²SCAN single point (20 atoms, 126 k-points): 10 s on 16 vCPUs (AMD EPYC).", "r²SCAN single point with band energies (20 atoms, 36 k-points, bands at 100 k-points): 10 s on 16 vCPUs (AMD EPYC).", "r²SCAN single point with band energies, 2 runs (20 atoms, 36 k-points): 15 s (bands at 11 k-points) and 16 s (bands at 22 k-points) on 4 vCPUs (AMD EPYC).", "HSE06 single point with band energies (20 atoms, 3×3×3 k-mesh, bands at 9 k-points): 29 s on 16 vCPUs (AMD EPYC).", "r²SCAN+SOC single point with band energies (20 atoms, 36 k-points, with a search for the band edges over many further k-points): 17 s on 16 vCPUs (AMD EPYC).", "r²SCAN+SOC single point with independent-particle optics (20 atoms, 36 k-points, 972-point k-mesh for the optics, 144 empty bands): 24 min on 32 vCPUs (AMD EPYC).", "r²SCAN single point with independent-particle optics (20 atoms, 36 k-points, 972-point k-mesh for the optics, 72 empty bands): 2.7 min on 16 vCPUs (AMD EPYC).", "r²SCAN single point with independent-particle optics (20 atoms, 60 k-points, 72 empty bands): 16 min on 4 vCPUs (AMD EPYC).", "Together these used 15 vCPU-hours."]}}